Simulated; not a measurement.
{"formula": "Ag2SiF6", "space_group": "C2/m", "property": "electric field gradients and quadrupole couplings", "method": {"name": "r²SCAN", "program": "dft", "known_error": "In our tests on 74 crystals, 83 quadrupole couplings of various elements lay typically 10% from the measured ones, and within 25% four times in five, though small ones can be far off."}, "notes": ["The gradients are for atoms at rest. Vzz is the tensor's principal value of largest size. A site's number counts its element's sites in the structure's order.", "The remaining notes are on the crystal's structure and ground state.", "r²SCAN puts Cu's and Ag's filled d levels too high, so such a compound's gap is typically 1 to 2 eV too narrow, and can close."], "caution": "Some of these results are doubtful; see the notes after them.", "structure": {"cell": {"a": 9.436, "b": 5.349, "c": 5.893, "beta": 128.36}, "sites": [["Ag", "4i", 0.2221, 0, 0.7163], ["Si", "2a", 0, 0, 0], ["F", "4i", 0.219, 0, 0.3041], ["F", "8j", 0.048, 0.2238, 0.853]], "relaxed_in": "r²SCAN", "starting_structure": "a calculated one from the Open Quantum Materials Database"}, "values": {"sites": {"Ag": {"Vzz_1e21_V_per_m2": 3.61, "asymmetry": 0.97}, "Si": {"Vzz_1e21_V_per_m2": 0.092, "asymmetry": 0.97}, "F1": {"Vzz_1e21_V_per_m2": 10.0, "asymmetry": 0.07}, "F2": {"Vzz_1e21_V_per_m2": 9.97, "asymmetry": 0.23}}}, "ground_state": {"method": "r²SCAN", "program": "dft", "energy_above_hull_meV_per_atom": 0, "magnetic_order": "none"}, "notes_on_the_results": {"notes": ["By Löwdin's projections, Ag's d orbitals hold 9.98 electrons, and dxy + dx²−y² − (dxz + dyz)/2 − dz² is +0.01, with z along the axis of Vzz. These counts move charge from anions to cations, so they compare only between sites with like neighbours, and to about 0.03 electron. A positive imbalance makes Vzz more positive, but uneven p orbitals, which aren't counted, often outweigh it.", "Where the asymmetry is near 1, Vzz's sign and axis say little.", "The remaining notes are on the crystal's structure and ground state.", "The crystal's relaxation began in space group P2_1/c with 18 atoms in the primitive cell, and ended within 0.03 Å of the higher symmetry of space group C2/m."]}, "run_times": {"this_property": ["r²SCAN single point with electric field gradients (9 atoms, 320 k-points): 13 s on 4 vCPUs (AMD EPYC).", "r²SCAN single point (9 atoms, 320 k-points): 14 s on 4 vCPUs (AMD EPYC).", "Together these used 1.8 vCPU-minutes."]}}